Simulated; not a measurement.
{"series": "CH3NC(CH3)(O)NCH3*, on the clean faces of conductors", "what_changes": "the face", "about": "These values are gathered from the members' own records, and the series may have further members that aren't given here. A pair of members is compared in the methods that have both. The methods disagree on it if two put it in opposite orders, each by more than any stated margin, and it's otherwise too close to tell if one is within that margin. Signs are counted likewise. A percentage is null where the mean size is within the margin. Agreement between methods doesn't show that they're right.", "quantities": [{"quantity": "the energy of 4 CH4(g) + 2 NH3(g) + H2O(g) → CH3NC(CH3)(O)NCH3* + 7.5 H2(g), in eV", "methods_and_checks": ["Plane-wave PAW DFT. rev-vdW-DF2 made the structures and vibrations, from starts that learned potentials proposed, and r²SCAN+rVV10, optB88-vdW and RPBE are single points on those structures. optB88-vdW is close kin to rev-vdW-DF2, so their agreement shows little, and RPBE has no dispersion, so it binds large fragments too weakly. A star marks what is adsorbed. Each fragment is alone in its cell on a clean face, where a film that grows is crowded and rough. Energies are electronic, with no zero-point energy unless they say so. Against 9 binding energies of H, O and small molecules on Ru, Rh and Ir, derived from measurements, the mean absolute error was 0.33 eV (29% of the mean size) in rev-vdW-DF2, 0.49 (43%) in r²SCAN+rVV10, 0.33 (29%) in optB88-vdW and 0.29 (25%) in RPBE. In rev-vdW-DF2, all of them were too strong. RPBE's error is mostly that of NH₃ and two alkanes, which it binds too weakly or not at all. In rev-vdW-DF2, 7 differences between them of over 0.2 eV (0.61 on average) were 25% off, and 100% had the right sign. So rev-vdW-DF2 missed our pass mark (0.2 eV and 25%, with differences under 50% off and 85% right in sign). Trends between faces are barely tested. No measured case had a halogen, a precursor or a large ligand, or was on Mo or a compound."], "members": [{"member": "Co(0001)", "rev-vdW-DF2": 4.09, "r²SCAN+rVV10": 4.59, "optB88-vdW": 3.96, "RPBE": 7.0}, {"member": "Cu(111)", "rev-vdW-DF2": 5.62, "r²SCAN+rVV10": 5.83, "optB88-vdW": 5.43, "RPBE": 8.26}, {"member": "Ir(111)", "rev-vdW-DF2": 4.02, "r²SCAN+rVV10": 4.38, "optB88-vdW": 3.91, "RPBE": 6.74}, {"member": "Ni(111)", "rev-vdW-DF2": 4.41, "r²SCAN+rVV10": 4.62, "optB88-vdW": 4.26, "RPBE": 7.22}, {"member": "Rh(111)", "rev-vdW-DF2": 4.16, "r²SCAN+rVV10": 4.44, "optB88-vdW": 4.06, "RPBE": 7.07}, {"member": "Ru(0001)", "rev-vdW-DF2": 3.14, "r²SCAN+rVV10": 3.46, "optB88-vdW": 3.07, "RPBE": 6.08}, {"member": "Ru(10-11)", "rev-vdW-DF2": 2.5, "r²SCAN+rVV10": 2.79, "optB88-vdW": 2.41, "RPBE": 5.44}, {"member": "Ru(10-15)", "rev-vdW-DF2": 2.5, "r²SCAN+rVV10": 2.72, "optB88-vdW": 2.43, "RPBE": 5.76}], "agreement": {"margin": 0.05, "all methods but RPBE": {"on_each_member's_sign": {"agree": 8, "disagree": 0}, "on_each_pair's_order": {"agree": 24, "disagree": 1, "too_close_to_tell": 3}}, "all methods": {"on_each_member's_sign": {"agree": 8, "disagree": 0}, "on_each_pair's_order": {"agree": 24, "disagree": 2, "too_close_to_tell": 2}}, "r²SCAN+rVV10 against rev-vdW-DF2": {"on_each_member's_sign": {"agree": 8, "disagree": 0}, "on_each_pair's_order": {"agree": 25, "disagree": 1, "too_close_to_tell": 2}, "mean_difference": 0.299, "mean_absolute_difference_as_percent_of_the_mean_size": 7.9, "mean_absolute_difference_in_changes_between_members_as_percent_of_their_mean_size": 9.0}, "optB88-vdW against rev-vdW-DF2": {"on_each_member's_sign": {"agree": 8, "disagree": 0}, "on_each_pair's_order": {"agree": 26, "disagree": 0, "too_close_to_tell": 2}, "mean_difference": -0.114, "mean_absolute_difference_as_percent_of_the_mean_size": 3.0, "mean_absolute_difference_in_changes_between_members_as_percent_of_their_mean_size": 4.0}, "RPBE against rev-vdW-DF2": {"on_each_member's_sign": {"agree": 8, "disagree": 0}, "on_each_pair's_order": {"agree": 27, "disagree": 0, "too_close_to_tell": 1}, "mean_difference": 2.89, "mean_absolute_difference_as_percent_of_the_mean_size": 76.0, "mean_absolute_difference_in_changes_between_members_as_percent_of_their_mean_size": 16.9}}}]}